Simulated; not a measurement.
{"formula": "ZnO", "space_group": "P6_3mc", "property": "point defect", "of": {"defect": "interstitial As"}, "method": {"name": "HSE06 supercell at one k-point, with the atoms relaxed from where r²SCAN left them after a search in PBEsol, and corrected for its size, with r²SCAN's changes of energy in a larger supercell of 140 atoms", "program": "VASP 6.6.1, with our DFT code for the band gap and the permittivities, and pydefect 0.10.1 for the correction", "known_error": "This sort of defect wasn't checked systematically, but donors' levels deeper than 0.1 eV were 0.3 eV from measured ones on average, and anion vacancies' 0.5 eV; those tests had no larger supercell and no relaxation in the hybrid. This method failed a later check on impurities of many sorts, though it would have passed without the cases in Ge. It missed 11 of 52 measured levels, and we allowed at most a fifth. With each missed one put at a band edge, it was off by 17% of the gap on average, and a guess of mid-gap by 24%. That leaves out 54 more, which it hadn't settled or hadn't been run for. Of the 33 in hosts other than Ge it missed 2, and was off by 9%, against that guess's 24%."}, "notes": ["Charges from +3 to −3 were calculated, in a supercell of 72 atoms whose images lie 9.7 Å apart. There, at one mean-value k-point, away from Γ, VASP relaxed 23 defect structures with PBEsol, and then, with r²SCAN, the best at each charge that the defect held. A relaxation stops, often at its first step in the second functional, once it is predicted to gain under 4 meV more in the first or 8 meV in the second, and that gain is counted. One that runs out of steps may have up to 50 meV left. The size correction (after Kumagai and Oba) uses a static permittivity of 8.8 to 9.7 by axis.", "Each charge's spin was chosen at a k-point that splits degenerate levels, and in PBEsol unless another came close there, so a higher one may be the true one. Only its likeliest places were calculated, so a lower one may have been missed. Only the nearest neighbours are listed, so longer bonds may be left out.", "The remaining notes are on the crystal's structure and ground state.", "The gap of an oxide of Zn, Cd, In or tetravalent Sn in r²SCAN is often half the real one."], "caution": "Some of these results are doubtful; see the notes after them.", "structure": {"cell": {"a": 3.235, "c": 5.212}, "sites": [["Zn", "2b", "1/3", "2/3", 0], ["O", "2b", "1/3", "2/3", 0.3795]], "relaxed_in": "r²SCAN", "starting_structure": "a measured one from the Crystallography Open Database"}, "values": {"host_band_gap_eV": 2.53, "stable_charges": [3, 1, 0], "further_charges_may_be_stable": true, "transition_levels": [{"charges": "+3/+1", "above_valence_band_eV": 2.03, "below_conduction_band_eV": 0.5}, {"charges": "+1/0", "above_valence_band_eV": 2.17, "below_conduction_band_eV": 0.36}]}, "ground_state": {"method": "r²SCAN", "program": "our DFT code", "energy_above_hull_meV_per_atom": 0, "magnetic_order": "none"}, "notes_on_the_results": {"notes": ["VASP then relaxed the perfect cell and five of the defect's structures in HSE06, on the same lattice. The perfect cell's atoms hardly moved. The valence-band top is the perfect cell's highest level, moved by r²SCAN's step from its k-point to the true top, and the gap of 2.5 eV is HSE06's by our DFT code.", "With r²SCAN, VASP also relaxed the states that are stable or nearly so in a larger supercell, of 140 atoms whose images lie 12.4 Å apart, and corrected them likewise. That changed their energies by +0.10 eV at +3, +0.03 eV at +2, −0.09 eV at +1, −0.36 eV at 0 and −0.26 eV at −1. HSE06 wasn't run in that cell, and its energies at those charges are given the same changes. A still larger cell might move a level by up to as much again, either way.", "As the Fermi level rises through the gap, the defect's charge goes from +3 to +1, then 0. (+3/+1) lies 2.03 eV above the valence-band top and 0.50 eV below the conduction-band bottom. It takes more than one electron at once (negative U), and there the charge +2 lies 0.33 eV higher. (+1/0) lies 2.17 eV above the valence-band top and 0.36 eV below the conduction-band bottom. No negative state was found to be stable in the gap (though the crossing (0/−1) lies only 0.39 eV inside the conduction band).", "Counting from the valence-band top, the study from r²SCAN's energies, in the same gap, has (+3/+1) at 1.92 eV; (+1/0) at 2.04 eV.", "At a charge of 0, with one unpaired electron and 69% of the atoms' spin on one As and one O, it has 1 O at 1.76 Å, and one O atom has moved 1.3 Å away from it. At a charge of +1, it has 3 O at 1.98 to 2.08 Å and 1 Zn at 2.26 Å. At a charge of +3, it has 3 O at 1.79 to 1.84 Å, and 3 Zn atoms have moved 0.7 to 0.9 Å away from it.", "The defect's own relaxation in HSE06 gained 0.02 eV at +3, 0.02 eV at +2, 0.03 eV at +1, 0.04 eV at 0 and 0.02 eV at −1.", "The following capture's numbers are only for information, and aren't settled, since one of its two states isn't counted as stable. At a charge of +1 the defect can capture a hole from the valence-band top, which frees 1.70 eV. The atoms then move, by 9.3 amu^½ Å in mass-weighted distance, and give 1.23 eV to phonons, so the emission peaks at 0.47 eV. Of that relaxation, 0.33 eV is the correction for the cell's size, mostly for the ions' polarisation beyond it. The motion and its forces are only those within the cell. By the forces that set off that motion, the phonons' mean energy is 43 meV, and so the Huang–Rhys factor is 28. That makes the band 0.54 eV wide at half its height in the cold, and 0.66 eV at 300 K. The two states' parabolas cross 0.04 eV up, which is the classical barrier to capture without light. Any error in HSE06's gap passes into these energies. This capture is at the level (+2/+1), 1.70 eV above the valence-band top and 0.83 eV below the conduction-band bottom. That isn't among the levels above, since the state at a charge of +2 misses being stable by 0.33 eV where it comes nearest. In that state, with one unpaired electron and 43% of the atoms' spin on one As, it has 3 O at 1.83 to 1.91 Å, and one Zn atom has moved 1.3 Å away from it.", "The search stops at a charge of +3, though the defect has more electrons to lose. So a level may be missing where the Fermi level is low. Not every starting structure settled in the search for a distortion that traps an electron at a charge of +1, so a lower state at a charge of 0 may have been missed.", "HSE06 often makes so wide a gap too narrow, by a few tenths of an eV or, in the widest, by over 2 eV, so levels may lie further from one edge or both than is given, and one just inside the true gap may be missed.", "The functionals r²SCAN and HSE06 agree that this defect can turn positive (a donor level), and that it is stable at a charge of +3, +1 and 0. A level counts here however deep it is, and needn't dope the crystal. Further charges may be stable in each. Of the levels that can be compared, (+1/0) differs most: r²SCAN and HSE06 put it 81% and 86% of the way up their gaps, and differ by 5% of the gap. These results aren't independent: the hybrid starts from r²SCAN's structures and spins and tries no other charge, and r²SCAN takes HSE06's band edges. The defect wasn't calculated in DD-RSH-CAM.", "Across a series of dopants between the atoms in this crystal, r²SCAN and HSE06 agree on the trend of the levels that both give as values. Among 7 dopants, 15 pairs of those levels have the same charges and lie at least 5% of the gap apart in some functional, and both put 15 of these pairs in the same order. That leaves out any level that one of them doesn't settle, on which they may agree less. On whether a dopant can turn positive, negative, both or neither anywhere in the gap, they agree for 7 of the 7 whose stable charges both give. DD-RSH-CAM has too few of those levels to be compared."]}, "run_times": {"this_property": ["Our DFT code, r²SCAN single point (4 atoms, 245 k-points): 4 s on 4 vCPUs (Intel Xeon Platinum 8488C).", "Our DFT code, HSE06 single point with band energies (4 atoms, 405 k-points, bands at 1 k-point): 16 s on 16 vCPUs (AMD EPYC).", "Our DFT code, r²SCAN single point with band energies (4 atoms, 486 k-points, bands at 4 k-points): 6 s on 4 vCPUs (Intel Xeon Platinum 8488C).", "Our DFT code, r²SCAN DFPT Γ-point phonons, permittivity and Born charges with their ground state (4 atoms, 600 k-points, further k-points of its own for the field's response): 44 s on 4 vCPUs (Intel Xeon).", "pydefect, finite-size charge corrections, 38 runs: 1 to 3 s each on 4 vCPUs (AMD EPYC), summing to 87 s.", "Its runs, timed or not, include those on the perfect crystal, and the semilocal search for the defect's structures."]}}